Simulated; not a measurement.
{"formula": "Tl2Zr(BO3)2", "space_group": "R-3m", "property": "refractive index and optical absorption", "method": {"name": "r²SCAN+rVV10 by independent particles, moved to HSE06's gap, without excitons, local fields, phonons or spin–orbit coupling", "program": "dft", "known_error": "In our tests on 54 crystals with direct gaps over 1.2 eV, it missed the refractive index measured below the gap by 3% on average, while Abbe numbers were about a quarter too high, and absorption near the edge was often only half the measured."}, "notes": ["The onsets share the error of HSE06's gap. In our tests on 56 compounds of Tl, Pb or Bi, HSE06 without spin–orbit coupling missed the measured gap by 0.5 eV on average, and was usually too wide.", "Coordinates of k are in the reciprocal axes of the conventional cell.", "The remaining notes are on the crystal's structure and ground state.", "The gap in r²SCAN+rVV10 is typically 20 to 30% too narrow, by our tests.", "With spin–orbit coupling a gap in r²SCAN+rVV10 is usually too narrow, so it needn't be nearer the real one than the gap without."], "caution": "Some of these results are doubtful; see the notes after them.", "structure": {"cell": {"a": 5.31, "c": 18.854}, "sites": [["Tl", "6c", 0, 0, 0.211], ["Zr", "3a", 0, 0, 0], ["B", "6c", 0, 0, 0.3973], ["O", "18h", 0.1494, 0.8506, 0.6019]], "relaxed_in": "r²SCAN+rVV10", "starting_structure": "a calculated one, made by putting other elements into a structure from the Materials Project or the Crystallography Open Database and relaxing it with the learned potential PET-OMat"}, "values": {"refractive_index_at_long_wavelengths": 2.07, "electronic_permittivity": 4.28, "refractive_index_at_589_nm": 2.13, "refractive_index_at_589_nm_by_polarisation": {"across c": 2.17, "along c": 2.04}, "birefringence_at_long_wavelengths": 0.116, "birefringence_at_589_nm": 0.129, "abbe_number": 24, "onset_of_direct_absorption_at_1_per_μm_eV": 4.78, "onset_above_band_gap_eV": 0.0, "onset_of_direct_absorption_at_10_per_μm_eV": 4.83, "direct_absorption_at_589_nm_per_μm": 0, "efficiency_of_an_ideal_solar_cell_0.5_μm_thick_by_direct_absorption_percent": 0.0}, "ground_state": {"method": "r²SCAN+rVV10", "program": "dft", "energy_above_hull_meV_per_atom": 0, "magnetic_order": "none"}, "notes_on_the_results": {"notes": ["Every transition is moved up by 0.76 eV, which makes the least direct gap 4.78 eV, as in HSE06. That is also its band gap.", "The transition across r²SCAN+rVV10's least direct gap, at the zone-boundary point k = (0, 0.5, 1), is allowed: its Kane energy 2|p|²/m is 3.20 eV, as a mean over polarisations (3.3 across c and 2.9 along c).", "Up to 12 eV, the mean ε₂, smoothed by 0.1 eV, has peaks of 7.6 at 6.5 eV and 3.8 at 9.7 eV.", "Spin–orbit coupling, which is left out, narrows the least direct gap by 0.17 eV, and may move the onsets by as much.", "The remaining notes are on the crystal's structure and ground state.", "The crystal's strongest bonds, judged by their lengths, formed layers before its relaxation, and now form a three-dimensional network."]}, "run_times": {"this_property": ["HSE06 single point with band energies (11 atoms, 36 k-points, bands at 6 k-points): 11 s on 16 vCPUs (AMD EPYC).", "r²SCAN+rVV10 single point with independent-particle optics (11 atoms, 128 k-points, 79 bands, k·p interpolation between the k-points): 32 s on 4 vCPUs (Intel Xeon).", "r²SCAN+rVV10 single point with independent-particle optics (11 atoms, 128 k-points, 1 k-point for the optics, 25 empty bands): 13 s on 4 vCPUs (AMD EPYC).", "Together these used 5.9 vCPU-minutes."]}}